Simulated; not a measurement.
{"formula": "Pd4Cu3", "space_group": "R-3m", "property": "orbital make-up of the electronic states", "method": {"name": "r²SCAN, with Löwdin's projections of the states", "program": "our DFT code", "known_error": "In our tests on 61 crystals, our DFT code and VASP agreed within 0.05 eV on a centre and 1 point on a share nine times in ten, but another choice of orbitals often changes a share by 10 to 60% of itself, and typically moves a centre by 0.1 eV, or by 0.3 for an early metal's d and 0.7 for a metal's p."}, "notes": ["Our DFT code projects the states on free atoms' orbitals, made orthogonal by Löwdin's method, and our own script averages over energy, so counts and shares are approximate.", "A shell's centre is the mean energy of the middle 80% of its filled states, over all its element's atoms, and its marks are the means around their 10% and 90% points. Its count includes its share of the bonds, so a formally empty shell has one too.", "Energies are from the Fermi level, and states are counted down to −12 eV. A shell may have gaps between its marks, so its centre is a mean and needn't be a level. Weight in a distant band can pull a mark far out, and the centre too.", "Densities of states are of both spins, and are converged to about 5%, except beside narrow peaks and in dips. Those at the Fermi level are averaged over about 0.1 eV, so beside a steep edge they take in its tail.", "The rest of the states lies in shells that aren't named, such as most elements' outer s, or in no orbital, as between the atoms. Most metals' empty p shells aren't projected on, so their neighbours' counts and shares take in part of that weight."], "structure": {"cell": {"a": 4.291, "c": 18.044}, "sites": [["Pd", "6c", 0, 0, 0.1411], ["Pd", "6c", 0, 0, 0.4208], ["Cu", "3a", 0, 0, 0], ["Cu", "6c", 0, 0, 0.2835]], "relaxed_in": "r²SCAN", "starting_structure": "a calculated one from the Alexandria database"}, "values": {"filled_shells": {"Pd 4d": {"electrons_per_atom": 9.4, "centre_eV": -2.5, "lower_mark_eV": -4.5, "upper_mark_eV": -0.6}, "Cu 3d": {"electrons_per_atom": 9.8, "centre_eV": -2.14, "lower_mark_eV": -3.7, "upper_mark_eV": -0.9}}, "states_at_the_fermi_level_per_eV_per_atom": 0.74, "mean_states_per_eV_per_atom_in_ranges_from_the_fermi_level": {"−1.5 to 0 eV": 2.15, "−0.3 to 0 eV": 1.01, "0 to 0.3 eV": 0.45, "0 to 1.5 eV": 0.3}, "shares_at_the_fermi_level_percent": {"Pd 4d": 70, "Cu 3d": 16, "the rest": 14}, "states_at_the_fermi_level_per_eV_per_atom_of_its_element": {"Pd 4d": 0.91, "Cu 3d": 0.27}}, "ground_state": {"method": "r²SCAN", "program": "our DFT code", "energy_above_hull_meV_per_atom": 94, "magnetic_order": "none"}, "notes_on_the_results": {"notes": ["Within 1.5 eV of the Fermi level the density of states, per eV and atom and averaged over about 0.1 eV, is highest (3.55) at −0.95 eV. It stays above half of that from −1.88 to −0.63 eV, which reaches beyond those 1.5 eV. Within 1.5 eV of the Fermi level it is lowest (0.23) at +0.75 eV."]}, "run_times": {"this_property": ["Our DFT code, r²SCAN single point with density of states (7 atoms, 10×10×10 k-mesh, 18×18×18 k-mesh for the density of states): 31 s on 16 vCPUs (Intel Xeon)."]}}